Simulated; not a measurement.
{"formula": "Zr11VO24", "space_group": "Pmm2", "property": "refractive index and optical absorption", "method": {"name": "r²SCAN+U by independent particles, moved to HSE06's gap, without excitons, local fields, phonons or spin–orbit coupling", "program": "dft", "known_error": "We have no test on magnets, and in our tests on 54 other crystals with direct gaps over 1.2 eV, it missed the refractive index measured below the gap by 3% on average."}, "notes": ["But for a few atoms, the crystal's cell is nearly 6 copies of a smaller one. The smaller cell's bands and phonon branches are folded into this one's zone, so a gap may be direct, or a state or mode lie at Γ, only by that folding.", "The onsets share the error of HSE06's gap. In our tests on seven magnetic oxides of Ti or V, HSE06's gap was 0.9 to 2.2 eV wider than the measured one.", "Coordinates of k are in the reciprocal axes of the conventional cell.", "The remaining notes are on the crystal's structure and ground state.", "r²SCAN+U can choose the wrong magnetic order, or give one to a crystal that really has none.", "A U can give moments to a compound with one d electron that really has none, as it does the metal SrVO₃, and VO₂, whose ions really pair."], "caution": "Some of these results are doubtful; see the notes after them.", "values": {"refractive_index_at_long_wavelengths": 2.14, "electronic_permittivity": 4.56, "refractive_index_at_589_nm": 2.18, "refractive_index_at_589_nm_by_polarisation": {"along a": 2.21, "along b": 2.21, "along c": 2.1}, "birefringence_at_long_wavelengths": 0.103, "birefringence_at_589_nm": 0.111, "abbe_number": 41, "onset_of_direct_absorption_at_1_per_μm_eV": 4.23, "onset_above_band_gap_eV": 1.15, "onset_of_direct_absorption_at_10_per_μm_eV": 6.46, "direct_absorption_at_589_nm_per_μm": 0, "efficiency_of_an_ideal_solar_cell_0.5_μm_thick_by_direct_absorption_percent": 0.0}, "structure": {"cell": {"a": 7.225, "b": 10.686, "c": 5.226}, "sites": [["Zr", "1a", 0, 0, 0], ["Zr", "2f", 0.2555, 0.5, 0.4642], ["Zr", "2g", 0, 0.3344, 0.9618], ["Zr", "2h", 0.5, 0.3257, 0.9707], ["Zr", "4i", 0.2472, 0.1671, 0.4772], ["V", "1c", 0.5, 0, 0.9427], ["O", "1b", 0, 0.5, 0.1656], ["O", "1b", 0, 0.5, 0.6552], ["O", "1d", 0.5, 0.5, 0.1536], ["O", "1d", 0.5, 0.5, 0.6616], ["O", "2e", 0.2094, 0, 0.3048], ["O", "2e", 0.2686, 0, 0.8044], ["O", "2g", 0, 0.1573, 0.6864], ["O", "2g", 0, 0.1771, 0.1804], ["O", "2h", 0.5, 0.1447, 0.1534], ["O", "2h", 0.5, 0.1729, 0.6595], ["O", "4i", 0.2469, 0.333, 0.7689], ["O", "4i", 0.267, 0.3306, 0.2686]], "relaxed_in": "r²SCAN+U (U = 1 eV on V)", "starting_structure": "a calculated one from the Alexandria database"}, "ground_state": {"method": "r²SCAN+U", "program": "dft", "energy_above_hull_meV_per_atom": 40, "magnetic_order": "ferromagnetic", "kind_of_order_is_decided_in_this_method": false}, "notes_on_the_results": {"notes": ["Every transition is moved up by 1.68 eV, which makes the least direct gap 3.17 eV, as in HSE06. The band gap in HSE06 is 3.09 eV, and without phonons nothing is absorbed between the two.", "The transition across r²SCAN+U's least direct gap, at the zone-boundary point k = (0, 0, 0.5), is forbidden or nearly so: its Kane energy 2|p|²/m is under 0.01 eV. No transition at that point up to 3.0 eV higher has a mean Kane energy of 1 eV.", "Direct absorption that is under 1 per μm, but can still matter in a thick piece, begins at the least direct gap of 3.17 eV.", "Some polarisation reaches 1 per μm at 4.20 eV, but from 4.28 to 4.55 eV none does, and only at 4.69 eV do they all. By axis, it is first reached at 4.20 eV along a, 4.55 eV along b and 4.69 eV along c. In between, the strongest absorption falls back to 0.00 per μm, at 4.40 eV.", "Up to 10 eV, the mean ε₂, smoothed, has peaks of 0.55 at 4.8 eV and 6.5 at 8.0 eV.", "Sunlight (AM1.5G) offers 1.4 mA/cm² above the band gap of 3.09 eV, of which a film 500 nm thick on a mirror, with no reflection at its front, absorbs 0.0 by direct transitions. With only the radiative loss of a perfect absorber with that gap, a film's efficiency would be 0.0%. That is as uncertain as the absorption near the edge.", "The shift exceeds the gap that it corrects, so the strength of the absorption near the edge is uncertain. Where that absorption is strong, the index is uncertain too, even at long wavelengths. In a magnet one shift for all transitions is crude, and those within an ion's own shell, which colour many such crystals, are missing.", "A weaker band lies below the main absorption, and the onset at 1 per μm may be either's.", "The remaining notes are on the crystal's structure and ground state.", "Another structure of this formula, one from the Materials Project in space group P1, lies 20 meV per atom below the crystal.", "The magnetic order is undecided, since the lowest states are too close to rank with confidence.", "The gap depends on the order: in r²SCAN+U and on the same k-points, another state, with opposed spins and no net moment, has a gap that is 0.10 eV wider."]}, "run_times": {"this_property": ["HSE06 single point with band energies (36 atoms, 16 k-points, bands at 6 k-points, spin-polarised): 2.2 min on 16 vCPUs (AMD EPYC).", "r²SCAN+U single point with independent-particle optics, 2 runs (36 atoms, 120 k-points, spin-polarised): 2.3 min (1 k-point for the optics, 105 empty bands) and 47 min (154 empty bands) on 16 vCPUs (AMD EPYC).", "Together these used 14 vCPU-hours."]}}